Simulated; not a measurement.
{"material": "amorphous SiO₂/largely crystalline HfO₂ with an oxide layer of 50% Mo and 50% Ti", "family": "dipole layers between amorphous silica and largely crystalline hafnia", "design": {"dopant": "Mo", "codopant": "Ti", "share": 50}, "added_cations_1e14_per_cm2": {"Mo": 3.63, "Ti": 3.63}, "method": "Learned potentials made this structure. NEP89 quenched the two films, and PET-MAD relaxed them, and then, with every mass set to 25 u, melted the middle of the stack at 5000 K, held it at 3200 K for 4.5 ps, cooled it to 1400 K in 9 ps and then to 100 K, and relaxed it. r²SCAN at 500 eV (PAW, Γ point, dipole correction) then relaxed it for up to 12 steps, towards 0.12 eV/Å. Atoms tagged 0 stayed where the potentials put them, and those tagged 2 moved as one body. The undoped stacks' and crystalline oxides' values were calculated beforehand in the DFT code, with the same PAW files. A threshold shift is the vacuum step of a blank, which is the same stack with a layer of HfO₂, less this stack's.", "check_against_measurements": "This method missed its check: for six elements, differences between mean shifts were 0.32 V off, where 0.25 was allowed and predicting no change gives 0.44. That supports a large change's direction, and not its size. The other quantities are unchecked. No measured shift was compared for Mo. Measured with Ti alone, in other stacks: about +0.25 V for 1 nm of its oxide (Maeng et al., Applied Physics Letters 96, 082905, 2010).", "limits": "There is no silicon channel, gate metal or fixed charge, and the layer was put at the interface by hand. The potentials have no explicit long-range electrostatics. PET-MAD's energies favour large dipoles more than r²SCAN's do, so it probably exaggerates differences between layers. The slab's free faces can set its gap. The melt's height is fixed by an assumed volume for each oxide, which the added thickness mostly repeats.", "note": "This is one small glass. Its step scatters from glass to glass by 0.6 to 1.2 V, depending on the layer, so only the mean of many is a prediction. A state's shares are as the DFT code divides it among the atoms, and another division would give other shares.", "zero_of_the_shifts": "The blank only adds HfO₂ to HfO₂, which should shift nothing, yet its vacuum step lies 0.26 ± 0.05 V from that of the stack with no layer, for an unknown cause. So the zero of these shifts is unsure by about that much, and those from the blank were mostly more negative than the measured ones.", "threshold_shift_of_all_cells_V": {"mean": -0.268, "standard_error": 0.067, "cells": 127, "mean_from_the_stack_with_no_layer": -0.002}, "r2SCAN": {"vacuum_step_hafnia_less_silica_eV": -3.747, "slab_gap_eV": 0.93, "highest_filled_state_shares": {"O": 0.95, "Si": 0.05, "Hf": 0.0, "Ti": 0.0, "Mo": 0.0}, "lowest_empty_state_shares": {"O": 0.26, "Si": 0.0, "Hf": 0.01, "Ti": 0.52, "Mo": 0.2}, "threshold_shift_V": 2.087, "largest_force_left_eV_per_angstrom": 0.082, "dopants": {"Mo": {"effective_coordination_number": 4.06, "oxygen_bond_angstrom": 1.783, "share_of_its_oxygens_on_Si": 0.24, "share_of_its_oxygens_on_Hf": 0.35}, "Ti": {"effective_coordination_number": 4.42, "oxygen_bond_angstrom": 1.867, "share_of_its_oxygens_on_Si": 0.21, "share_of_its_oxygens_on_Hf": 0.58}}, "Si_O_Si_bridges": 43, "oxygens_on_one_Si": 11, "O_O_bonds": 0}, "structure_from_the_learned_potentials": {"cell_angstrom": [10.5, 10.5, 30.0], "elements": "O O O O O O Si O O O O Si O Si O O O O O O Si Si O O O Si O O Si Si O O Si O O O Si Si O O O Si O Si O Si O O O O O Si Si Si O O Si Si O Si O Si O Si O O O Si O O O Si O Hf Hf O O Hf O Hf Hf O O Hf O O Hf O O O O O Hf Hf Hf O O O O O O Hf O Hf O O O Hf O Hf O Hf Hf Hf O O Hf O O O O O O Hf O O O O O O O O Hf O O O Hf Hf O O Hf Hf O O Ti O O O O O O Mo Ti O Mo O O Mo Mo Ti O O O O O O O O O O Ti O", "tags": "0111001010010010101010111001010000101100101101000110011100100100110111011222112211222222211111112221222212221112211111212111122211211221212221111111111111111111111111111111", "positions_angstrom": [[5.513, 0.102, 5.6], [9.653, 0.552, 9.798], [10.364, 6.193, 12.17], [6.088, 7.318, 10.462], [1.048, 9.253, 6.364], [4.401, 6.578, 8.489], [4.322, 3.7, 9.69], [0.268, 1.223, 5.559], [8.558, 4.387, 11.857], [9.171, 1.807, 7.545], [7.974, 6.078, 5.431], [8.85, 10.08, 15.965], [6.774, 4.021, 6.41], [9.333, 6.546, 8.173], [8.205, 8.961, 10.381], [2.059, 8.61, 8.678], [0.29, 8.575, 10.235], [5.366, 3.629, 8.491], [9.182, 6.236, 9.796], [2.837, 3.448, 9.051], [4.926, 7.791, 9.437], [8.251, 4.642, 6.21], [4.327, 4.908, 10.851], [7.947, 6.999, 12.102], [2.523, 8.436, 17.491], [6.03, 10.327, 8.614], [4.247, 4.987, 6.446], [6.208, 0.343, 10.129], [10.263, 1.562, 8.698], [2.075, 8.511, 10.309], [8.074, 7.434, 7.618], [4.642, 2.486, 6.192], [9.298, 1.867, 5.925], [9.106, 3.44, 5.488], [2.052, 9.824, 11.31], [2.879, 0.58, 6.099], [5.859, 0.314, 11.712], [1.425, 5.89, 11.885], [4.71, 0.629, 8.074], [7.489, 8.835, 5.504], [9.427, 2.108, 13.014], [4.408, 0.924, 6.484], [2.069, 5.797, 13.362], [2.686, 0.645, 11.919], [7.22, 0.104, 7.561], [4.732, 3.816, 12.037], [5.75, 8.758, 8.377], [9.016, 5.047, 7.599], [2.831, 7.26, 6.543], [2.191, 1.89, 10.998], [1.782, 0.893, 13.29], [1.318, 0.357, 6.48], [1.547, 7.996, 7.27], [1.666, 3.176, 10.179], [1.475, 4.422, 11.169], [2.081, 6.998, 10.968], [7.268, 7.373, 6.185], [4.265, 6.544, 6.867], [4.595, 10.371, 14.779], [5.257, 3.793, 6.878], [1.049, 0.831, 8.017], [7.138, 8.179, 11.324], [5.643, 7.14, 6.224], [7.098, 10.354, 5.949], [4.825, 2.644, 10.867], [3.831, 8.575, 10.274], [0.276, 7.023, 7.553], [9.672, 9.627, 10.582], [6.197, 4.003, 12.687], [0.261, 2.908, 9.432], [8.124, 0.929, 5.287], [8.989, 5.961, 11.396], [0.542, 2.634, 19.236], [0.406, 1.943, 24.282], [0.407, 7.198, 24.28], [5.659, 3.096, 24.704], [6.846, 1.472, 12.46], [7.29, 1.091, 20.541], [9.16, 8.348, 24.705], [9.157, 9.783, 23.176], [0.328, 1.036, 20.645], [9.192, 10.167, 20.995], [2.152, 8.346, 24.706], [7.406, 7.199, 24.285], [7.406, 0.694, 22.696], [3.906, 0.694, 22.694], [2.157, 4.532, 23.183], [5.657, 8.347, 24.713], [9.157, 5.905, 24.654], [5.676, 4.771, 21.096], [3.451, 3.323, 16.194], [0.45, 10.29, 19.039], [4.594, 3.126, 17.623], [2.676, 4.489, 14.694], [5.853, 8.828, 19.226], [7.758, 7.896, 19.949], [7.41, 3.42, 22.889], [3.907, 5.945, 22.698], [0.41, 5.936, 22.701], [5.832, 1.663, 16.638], [0.408, 3.411, 22.891], [3.906, 7.196, 24.285], [5.654, 0.656, 24.65], [2.156, 9.781, 23.175], [6.163, 6.405, 15.202], [0.406, 8.66, 22.882], [2.159, 5.903, 24.655], [5.658, 4.536, 23.179], [7.338, 10.263, 18.999], [3.979, 0.771, 20.579], [3.305, 6.133, 15.773], [5.656, 9.784, 23.181], [9.16, 4.534, 23.182], [1.975, 8.885, 19.401], [0.856, 4.339, 15.652], [9.236, 5.056, 20.988], [0.554, 6.071, 20.511], [5.328, 7.126, 20.219], [2.155, 3.093, 24.712], [7.577, 2.43, 18.691], [3.907, 3.419, 22.894], [5.3, 9.433, 17.232], [2.076, 4.658, 20.976], [3.955, 5.727, 20.558], [0.552, 6.923, 16.253], [9.156, 0.653, 24.649], [3.908, 8.667, 22.896], [0.406, 0.687, 22.697], [0.088, 7.806, 19.686], [2.26, 2.038, 21.002], [7.406, 5.946, 22.701], [8.634, 6.018, 16.312], [9.141, 9.153, 19.154], [9.157, 3.095, 24.709], [5.655, 5.905, 24.653], [3.408, 1.902, 18.79], [7.407, 1.95, 24.278], [7.206, 6.075, 20.563], [7.406, 8.668, 22.894], [2.155, 0.651, 24.647], [3.906, 1.946, 24.279], [9.13, 3.702, 19.297], [2.048, 10.044, 21.072], [9.056, 2.213, 20.753], [2.235, 3.17, 19.61], [7.376, 9.738, 15.231], [5.755, 9.989, 21.044], [6.306, 7.224, 17.783], [5.543, 1.986, 20.456], [7.74, 3.224, 14.677], [3.925, 9.616, 19.374], [7.806, 3.033, 12.942], [10.492, 0.594, 13.37], [10.049, 10.246, 14.935], [5.807, 10.448, 15.917], [2.258, 8.624, 14.66], [9.096, 9.056, 17.163], [6.872, 5.981, 16.66], [2.201, 7.56, 15.952], [10.33, 5.209, 16.763], [6.258, 4.208, 16.941], [3.719, 3.596, 13.259], [3.684, 4.471, 18.954], [4.298, 0.504, 12.137], [9.207, 3.662, 17.191], [2.417, 7.111, 20.312], [0.258, 5.162, 18.695], [8.511, 1.079, 16.518], [9.793, 10.037, 12.176], [6.4, 9.344, 12.226], [7.725, 2.629, 16.873], [7.717, 5.14, 18.955]]}, "structure_after_r2SCAN": {"cell_angstrom": [10.5, 10.5, 30.0], "elements": "O O O O O O Si O O O O Si O Si O O O O O O Si Si O O O Si O O Si Si O O Si O O O Si Si O O O Si O Si O Si O O O O O Si Si Si O O Si Si O Si O Si O Si O O O Si O O O Si O Hf Hf O O Hf O Hf Hf O O Hf O O Hf O O O O O Hf Hf Hf O O O O O O Hf O Hf O O O Hf O Hf O Hf Hf Hf O O Hf O O O O O O Hf O O O O O O O O Hf O O O Hf Hf O O Hf Hf O O Ti O O O O O O Mo Ti O Mo O O Mo Mo Ti O O O O O O O O O O Ti O", "tags": "0111001010010010101010111001010000101100101101000110011100100100110111011222112211222222211111112221222212221112211111212111122211211221212221111111111111111111111111111111", "positions_angstrom": [[5.513, 0.102, 5.6], [9.66, 0.546, 9.802], [10.391, 6.138, 12.191], [6.107, 7.3, 10.451], [1.048, 9.253, 6.364], [4.401, 6.578, 8.489], [4.324, 3.704, 9.676], [0.268, 1.223, 5.559], [8.623, 4.338, 11.819], [9.171, 1.807, 7.545], [7.974, 6.078, 5.431], [9.051, 10.097, 15.848], [6.774, 4.021, 6.41], [9.333, 6.546, 8.173], [8.234, 8.928, 10.376], [2.059, 8.61, 8.678], [0.313, 8.567, 10.263], [5.366, 3.629, 8.491], [9.21, 6.228, 9.8], [2.837, 3.448, 9.051], [4.939, 7.784, 9.43], [8.251, 4.642, 6.21], [4.386, 4.924, 10.828], [7.969, 6.955, 12.097], [2.591, 8.687, 17.216], [6.03, 10.327, 8.614], [4.247, 4.987, 6.446], [6.262, 0.342, 10.123], [10.263, 1.562, 8.698], [2.097, 8.49, 10.302], [8.074, 7.434, 7.618], [4.642, 2.486, 6.192], [9.298, 1.867, 5.925], [9.106, 3.44, 5.488], [2.086, 9.777, 11.362], [2.879, 0.58, 6.099], [5.918, 0.281, 11.692], [1.451, 5.864, 11.862], [4.71, 0.629, 8.074], [7.489, 8.835, 5.504], [9.496, 2.083, 12.998], [4.408, 0.924, 6.484], [2.133, 5.861, 13.339], [2.751, 0.623, 11.88], [7.22, 0.104, 7.561], [4.814, 3.833, 11.991], [5.75, 8.758, 8.377], [9.016, 5.047, 7.599], [2.831, 7.26, 6.543], [2.218, 1.829, 10.936], [1.9, 0.953, 13.267], [1.318, 0.357, 6.48], [1.547, 7.996, 7.27], [1.681, 3.147, 10.175], [1.528, 4.363, 11.222], [2.081, 6.952, 10.912], [7.268, 7.373, 6.185], [4.265, 6.544, 6.867], [4.823, 10.4, 14.634], [5.257, 3.793, 6.878], [1.049, 0.831, 8.017], [7.168, 8.141, 11.308], [5.643, 7.14, 6.224], [7.098, 10.354, 5.949], [4.836, 2.644, 10.853], [3.848, 8.547, 10.291], [0.276, 7.023, 7.553], [9.688, 9.618, 10.57], [6.284, 3.979, 12.649], [0.257, 2.901, 9.461], [8.124, 0.929, 5.287], [9.026, 5.942, 11.384], [0.781, 2.809, 19.096], [0.636, 2.125, 24.103], [0.636, 7.38, 24.101], [5.888, 3.278, 24.524], [6.912, 1.445, 12.452], [7.507, 1.254, 20.328], [9.39, 8.53, 24.526], [9.387, 9.965, 22.997], [0.545, 1.195, 20.464], [9.41, 10.333, 20.84], [2.381, 8.528, 24.527], [7.636, 7.381, 24.106], [7.635, 0.876, 22.516], [4.135, 0.876, 22.514], [2.386, 4.714, 23.004], [5.886, 8.529, 24.533], [9.386, 6.087, 24.474], [5.908, 4.924, 20.932], [3.701, 3.501, 16.17], [0.648, 10.452, 18.87], [4.875, 3.188, 17.538], [2.881, 4.628, 14.652], [6.085, 8.946, 19.037], [7.973, 8.045, 19.824], [7.639, 3.602, 22.709], [4.136, 6.127, 22.519], [0.639, 6.119, 22.521], [6.055, 1.743, 16.49], [0.638, 3.593, 22.712], [4.135, 7.378, 24.105], [5.883, 0.838, 24.471], [2.385, 9.963, 22.996], [6.291, 6.484, 15.053], [0.636, 8.843, 22.703], [2.389, 6.086, 24.475], [5.888, 4.718, 23.0], [7.563, 10.391, 18.831], [4.196, 0.883, 20.391], [3.497, 6.339, 15.659], [5.886, 9.966, 23.002], [9.39, 4.716, 23.003], [2.188, 9.034, 19.176], [1.068, 4.372, 15.566], [9.464, 5.195, 20.817], [0.778, 6.202, 20.299], [5.556, 7.264, 20.053], [2.384, 3.275, 24.532], [7.794, 2.551, 18.528], [4.136, 3.601, 22.715], [5.521, 9.532, 17.077], [2.306, 4.82, 20.819], [4.183, 5.874, 20.376], [0.698, 7.023, 16.017], [9.385, 0.835, 24.47], [4.137, 8.849, 22.716], [0.635, 0.869, 22.518], [0.315, 7.973, 19.591], [2.493, 2.188, 20.872], [7.635, 6.128, 22.522], [8.795, 6.081, 16.076], [9.361, 9.283, 19.024], [9.386, 3.277, 24.529], [5.884, 6.087, 24.474], [3.586, 1.968, 18.636], [7.636, 2.132, 24.099], [7.435, 6.212, 20.381], [7.635, 8.85, 22.715], [2.385, 0.833, 24.468], [4.135, 2.128, 24.1], [9.329, 3.827, 19.099], [2.271, 10.19, 20.88], [9.281, 2.362, 20.584], [2.49, 3.288, 19.465], [7.597, 9.768, 15.087], [5.972, 10.156, 20.869], [6.538, 7.329, 17.636], [5.739, 2.127, 20.217], [7.838, 3.214, 14.668], [4.144, 9.71, 19.205], [7.888, 3.004, 12.89], [10.621, 0.589, 13.291], [10.3, 10.231, 14.885], [6.043, 10.532, 15.752], [2.395, 8.71, 14.362], [9.268, 9.076, 17.057], [7.053, 6.072, 16.486], [2.327, 7.721, 15.708], [10.515, 5.326, 16.564], [6.474, 4.317, 16.831], [3.825, 3.651, 13.243], [3.958, 4.543, 18.852], [4.362, 0.493, 12.11], [9.429, 3.739, 17.015], [2.651, 7.222, 20.0], [0.429, 5.338, 18.496], [8.713, 1.103, 16.402], [9.803, 10.029, 12.171], [6.446, 9.315, 12.22], [7.966, 2.7, 16.636], [7.955, 5.283, 18.78]]}, "run_times": ["melt and quench of 2 cells with the learned potential PET-MAD, 64 runs (172 atoms): 2,129 to 6,232 s each on 4 vCPUs (AMD EPYC, Intel Xeon).", "r²SCAN relaxation, 128 runs (172 atoms): 163 to 1,168 s each on 16 vCPUs (AMD EPYC, Intel Xeon).", "HSE06 single point, 4 runs (172 atoms): 788 to 1,011 s each on 16 vCPUs (AMD EPYC)."]}